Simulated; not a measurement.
{"formula": "La3Ta2N5Se2", "space_group": "I4/mmm", "property": "Seebeck coefficient against doping and temperature", "of": {"carriers": "electrons"}, "method": {"name": "Boltzmann equation at a constant relaxation time, on r²SCAN's bands with spin–orbit coupling", "program": "The DFT code and BoltzTraP2 26.3.1", "known_error": "In our tests on 18 doped crystals with gaps under 1 eV in r²SCAN, it missed 76 measured coefficients by 24 μV/K in the median, and nine in ten by under 100. Our checks add no k-points between the lines that a note describes, so a value can occasionally be off by several times what they show, above all where many bands cross near an edge, as in a supercell."}, "notes": ["The undoped values hang on the gap, and the coefficient above all on the assumption that electrons and holes have the same relaxation time. At 300 K they hold only for a perfect crystal, since a real one's defects can outnumber so few carriers.", "Each mass is that of one parabolic band with as many electrons and the same conductivity or Seebeck coefficient. Those are of the electrons alone, and count the undoped crystal's own among them.", "While one sign of carrier conducts, the coefficient depends on how the relaxation time changes with energy, and not on its length. The second set of values has scattering in proportion to the density of states, which in doped crystals missed measurements by more, nearly always falling short, and sometimes had the wrong sign.", "Doping only moves the Fermi level in the static crystal's bands, which is crude at 10²¹ per cm³. Phonon drag and polarons are left out, and whether the crystal can be so doped or so heated isn't calculated.", "The remaining notes are on the crystal's structure and ground state.", "With spin–orbit coupling a gap in r²SCAN is usually too narrow, so it needn't be nearer the real one than the gap without."], "caution": "Some of these results are doubtful; see the notes after them.", "values": {"net_doping_per_cm3": [1e+18, 1e+19, 1e+20, 1e+21], "seebeck_coefficient_microvolt_per_K": {"300 K": [-385, -188, -34, -34], "600 K": [-233, -244, -79, -65], "900 K": [-111, -188, -128, -95]}, "seebeck_coefficient_with_scattering_by_density_of_states_microvolt_per_K": {"300 K": [-377, -179, -6, 36], "600 K": [-294, -224, -27, 56], "900 K": [-203, -202, -60, 56]}, "seebeck_coefficient_by_axis_microvolt_per_K": {"a": {"300 K": [-385, -188, -34, -33], "600 K": [-243, -244, -79, -64], "900 K": [-124, -195, -128, -95]}, "c": {"300 K": [null, null, null, -101], "600 K": [592, null, null, -132], "900 K": [441, 450, -330, -142]}}, "conductivity_over_relaxation_time_1e18_per_ohm_m_s": {"300 K": [0.13, 1.3, 9.4, 24], "600 K": [0.26, 1.1, 8.4, 26], "900 K": [1.0, 1.4, 7.0, 26]}, "conductivity_over_relaxation_time_by_axis_1e18_per_ohm_m_s": {"a": {"300 K": [0.19, 1.9, 14, 36], "600 K": [0.38, 1.7, 13, 38], "900 K": [1.5, 2.1, 10, 39]}, "c": {"300 K": [null, null, null, 1.1], "600 K": [0.0092, null, null, 1.0], "900 K": [0.068, 0.04, 0.029, 0.88]}}, "undoped_seebeck_coefficient_microvolt_per_K": {"300 K": -214, "600 K": -142, "900 K": -97}, "undoped_seebeck_coefficient_with_scattering_by_density_of_states_microvolt_per_K": {"300 K": -272, "600 K": -257, "900 K": -200}, "undoped_seebeck_coefficient_by_axis_microvolt_per_K": {"a": {"300 K": -230, "600 K": -158, "900 K": -110}, "c": {"300 K": 778, "600 K": 563, "900 K": 438}}, "undoped_conductivity_over_relaxation_time_1e18_per_ohm_m_s": {"300 K": 0.0037, "600 K": 0.21, "900 K": 0.99}, "undoped_conductivity_over_relaxation_time_by_axis_1e18_per_ohm_m_s": {"a": {"300 K": 0.0055, "600 K": 0.31, "900 K": 1.5}, "c": {"300 K": 0.00018, "600 K": 0.013, "900 K": 0.073}}, "undoped_carriers_of_each_sign_per_cm3": {"300 K": 1.9e+16, "600 K": 1.3e+18, "900 K": 7.8e+18}, "fermi_level_above_the_conduction_band_bottom_eV": {"300 K": [-0.06, 0.01, 0.18, 0.48], "600 K": [-0.13, -0.04, 0.16, 0.46], "900 K": [-0.13, -0.09, 0.11, 0.43]}, "conductivity_mass_in_electron_masses": {"300 K": [0.22, 0.22, 0.3, 1.2], "600 K": [0.25, 0.25, 0.33, 1.1], "900 K": [0.31, 0.32, 0.4, 1.1]}, "seebeck_mass_in_electron_masses": {"300 K": [0.43, 0.4, 0.25, 1.1], "600 K": [0.35, 0.34, 0.29, 1.1], "900 K": [0.35, 0.35, 0.36, 1.1]}, "highest_power_factor_over_relaxation_time_1e10_W_per_m_K2_s": {"300 K": 4.5, "600 K": 11, "900 K": 24}, "doping_at_that_power_factor_per_cm3": {"300 K": 1e+19, "600 K": 1e+21, "900 K": 1e+21}, "seebeck_coefficient_at_that_power_factor_microvolt_per_K": {"300 K": -172, "600 K": -65, "900 K": -95}, "with_a_coefficient_of_at_least_100_microvolt_per_K": {"highest_power_factor_over_relaxation_time_1e10_W_per_m_K2_s": {"600 K": 8.0, "900 K": 12}, "doping_at_that_power_factor_per_cm3": {"600 K": 3e+19, "900 K": 7e+19}, "seebeck_coefficient_at_that_power_factor_microvolt_per_K": {"600 K": -170, "900 K": -147}}, "gap_of_these_bands_eV": 0.33}, "structure": {"cell": {"a": 4.118, "c": 23.997}, "sites": [["La", "2a", 0, 0, 0], ["La", "4e", 0, 0, 0.1604], ["Ta", "4e", 0, 0, 0.4189], ["N", "2b", 0, 0, 0.5], ["N", "8g", 0, 0.5, 0.0886], ["Se", "4e", 0, 0, 0.2983]], "relaxed_in": "r²SCAN", "starting_structure": "a calculated one from the Alexandria database"}, "ground_state": {"method": "r²SCAN", "program": "dft", "energy_above_hull_meV_per_atom": 0, "magnetic_order": "none"}, "notes_on_the_results": {"notes": ["The undoped crystal's own electrons and holes change the coefficient by 10 μV/K or more up to 10¹⁸ per cm³ at 600 K and up to 10¹⁹ at 900 K, and the second set's often at heavier doping and lower temperature too. Those values hang on the gap, and on giving electrons and holes the same relaxation time. r²SCAN usually makes a gap too narrow. HSE06 gives these bands a gap of 0.72 eV.", "The bands have a gap of 0.33 eV, against a gap of 0.48 eV without spin–orbit coupling. r²SCAN puts empty f bands too low and filled ones too high, so these results would be unreliable if the narrow f bands of La lay near a band edge, which this calculation doesn't tell.", "Within 0.3 eV of their bottom, the conduction bands have minima at Γ (one valley) and at the zone-boundary point k = (0, 0, 1) (one valley, 0.25 eV higher). Here k is in the reciprocal axes of the conventional cell. Valleys with a barrier of under 15 meV between them count as one. Where two bands cross, the interpolation can make the crossing look like a valley.", "The sums count the calculated bands' states within 1.2 eV of the band edges, with BoltzTraP2's limit on the Fermi function's argument (fd._FD_XMAX) set to 60. For the second set, our script finds the mean squared velocity at each energy in bins of 0.005 meV, on up to eight randomly shifted k-meshes.", "BoltzTraP2 interpolated the bands from 117 k-points that symmetry leaves distinct, and misses further points near the edges by about 2 meV. The crystal's lattice planes lie up to 12.0 Å apart, so each k-point near a band edge was put on a line of 12 across the zone, at right angles to those planes. As a check, the sums were repeated with lines of half as many, and with a Fourier series that is smoother from one line to the next, each time with other random shifts. That changes the given tables of Seebeck coefficients and conductivities by 5% or less, with a coefficient's size taken as at least 86 μV/K and at most 500. Any that it changes by over 5%, or doesn't give, is null, as is an axis's coefficient wherever its conductivity is. So is any mass or power factor that rests on one, or itself changes by over 10%, or whose best doping isn't settled.", "The values without an axis are for grains of all orientations side by side. It can conduct under 5% as well along c as it does at best, so the coefficient there is of little use, and a few carriers of the other sign can set it.", "The highest power factor is sought among the dopings of 10¹⁷ to 10²¹ per cm³ that give the coefficient the carriers' own sign, and leave the Fermi level within 0.5 eV of the gap. At 600 and 900 K it is still rising at one of those limits. At 600 and 900 K its coefficient is under 100 μV/K in size, so the carriers' own conduction of heat would leave a poor thermoelectric.", "The remaining notes are on the crystal's structure and ground state.", "In r²SCAN, a gap as narrow as this crystal's is often half the real one, or less."]}, "run_times": {"this_property": ["r²SCAN+SOC single point with band energies, 3 runs (12 atoms, 100 k-points): from 10 s (bands at 13 k-points) to 17 s (bands at 27 k-points) on 16 vCPUs (AMD EPYC), summing to 44 s.", "r²SCAN+SOC single point with band energies (12 atoms, 100 k-points, bands at 73 k-points): 1.8 min on 4 vCPUs (Intel Xeon).", "BoltzTraP2, band interpolation and Boltzmann transport, 3 runs (12 atoms, 10 bands): from 15 s to 18 s (both of those: 117 irreducible k-points) on 4 vCPUs (Intel Xeon), summing to 49 s.", "BoltzTraP2, band interpolation and search for valleys (12 atoms, 10 bands, 50 irreducible k-points): 3 s on 4 vCPUs (AMD EPYC).", "Together these used 22 vCPU-minutes."]}}